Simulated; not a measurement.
{"formula": "Y3InO", "space_group": "Ama2", "property": "surface energy and work function", "of": {"face": "(0 1 1)", "terminations": ["half a plane of Y, with Y at 1.31 Å and In at 1.77 Å beneath it as cut", "half a plane of Y, with In at 0.69 Å beneath it as cut"]}, "method": {"name": "r²SCAN+rVV10 on a slab", "program": "dft", "known_error": "In our r²SCAN tests, work functions were 0.2 eV too low on average and up to 0.7 (37 faces of 16 crystals), and five elements' mean surface energies within 21% of measurement; compounds' are untested."}, "notes": ["The surface stress is rough: in our test on one face of a metal, it went from 0.8 to 1.9 N/m with the mesh and the thickness.", "The cut leaves half of one plane on each side, and a face that ends in a whole plane can have very different values.", "The cut breaks 16.0 Y–In (3.22 to 3.74 Å) and 14.7 Y–Y (3.50 to 3.73 Å) bonds per nm², for the two new faces together.", "The slab's two sides differ, so its energy and stress are their means, and any pair of numbers is in the order of the terminations.", "The slab is bare and stoichiometric. A learned potential (PET-OMat) chose its cut and starting positions, from which r²SCAN+rVV10 relaxed it, with its middle held. A reconstruction may have been missed, and no other thickness was tried."], "structure": {"cell": {"a": 5.349, "b": 11.062, "c": 8.576}, "sites": [["Y", "4b", 0.25, 0.1056, 0], ["Y", "4b", 0.25, 0.1094, 0.4083], ["Y", "4b", 0.25, 0.3924, 0.1969], ["In", "4b", 0.25, 0.3185, 0.6857], ["O", "4a", 0, 0, 0.5474]], "relaxed_in": "r²SCAN+rVV10", "starting_structure": "a calculated one from the Alexandria database", "slab": {"atoms": 40, "thickness_A": 13.6, "surface_cell": {"a": 5.35, "b": 14.0, "gamma": 90.0}}}, "values": {"mean_surface_energy_J_per_m2": 1.24, "work_function_eV": [2.9, 3.49], "mean_tensile_surface_stress_averaged_over_directions_N_per_m": 0.4, "outer_atoms_move_out_from_slab_middle_A": [{"Y": -0.22}, {"Y": -0.05}]}, "ground_state": {"method": "r²SCAN+rVV10", "program": "dft", "energy_above_hull_meV_per_atom": 39, "magnetic_order": "none"}, "notes_on_the_results": {"notes": ["Another cut of this face gives 1.21 J/m², as the mean of its two sides.", "The remaining notes are on the crystal's structure and ground state.", "The crystal lies 39 meV per atom above another structure of this formula, one built by analogy with a form of Pr₃InO, in space group Pm-3m."]}, "run_times": {"this_property": ["The learned potential PET-OMat, first guess at the structure, which DFT may not use (10 atoms): 8 s on 4 vCPUs (AMD EPYC).", "The learned potential PET-OMat, screening and relaxations of candidate slabs, 3 runs (at most 112 atoms): from 39 s (1 face) to 3.6 min (12 faces) on 16 vCPUs, summing to 5.1 min.", "r²SCAN+rVV10 relaxation in a fixed cell, 4 runs (cell with vacuum): from 58 s (20 atoms, 42 k-points, 5 steps) to 2.8 min (40 atoms, 21 k-points, 6 steps) on 16 vCPUs (Intel Xeon), summing to 6.6 min.", "r²SCAN+rVV10 single point, 8 runs: from 19 s (10 atoms, 880 k-points) to 63 s (30 atoms, 77 k-points, cell with vacuum) on 16 vCPUs, summing to 5.4 min.", "Together these used 4.6 vCPU-hours.", "These runs were for 4 cuts of its faces together."]}}